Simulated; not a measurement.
{"formula": "C7H6CuIN4", "space_group": "P-1", "property": "electric field gradients and quadrupole couplings", "method": {"name": "r²SCAN+rVV10", "program": "dft", "known_error": "In our tests on 74 crystals, 83 quadrupole couplings of various elements lay typically 10% from the measured ones, and within 25% four times in five, though small ones can be far off."}, "notes": ["The gradients are for atoms at rest. Vzz is the tensor's principal value of largest size. A coupling is the size of eQVzz/h, for the isotope's tabulated quadrupole moment Q (Stone, IAEA, INDC(NDS)-0833, 2021). A site's number counts its element's sites in the structure's order.", "Spin–orbit coupling is left out, which can move the gradients at and beside I. In our tests it moved some heavy elements' by next to nothing, and Bi's in Bi₂Se₃ by over half.", "Our tests had no ²H, and no ¹⁴N in a molecule. Where water or a CH₃, NH₃ or NH₄ group turns, a measured coupling is an average, and can be far smaller.", "The remaining notes are on the crystal's structure and ground state.", "r²SCAN binds monovalent Cu in halides too weakly against divalent Cu and the metal, by 0.3 to 0.5 eV for each Cu atom in our tests against measurement. So it makes the real CuCl, CuBr and CuI unstable, and halides with less Cu too stable.", "r²SCAN+rVV10 puts Cu's and Ag's filled d levels too high, so such a compound's gap is typically 0.6 to 1.1 eV too narrow, and can close."], "caution": "Some of these results are doubtful; see the notes after them.", "values": {"sites": {"Cu": {"Vzz_1e21_V_per_m2": -7.5, "asymmetry": 0.5, "Vzz_axis": "at 21° to its shortest bond (to N)", "isotope": "63Cu", "quadrupole_coupling_size_MHz": 39.9, "highest_NQR_line_MHz": 20.8}, "C1": {"Vzz_1e21_V_per_m2": 3.18, "asymmetry": 0.22}, "C2": {"Vzz_1e21_V_per_m2": 2.51, "asymmetry": 0.92}, "C3": {"Vzz_1e21_V_per_m2": -2.98, "asymmetry": 0.44}, "C4": {"Vzz_1e21_V_per_m2": 3.04, "asymmetry": 0.11}, "C5": {"Vzz_1e21_V_per_m2": 2.89, "asymmetry": 0.97}, "C6": {"Vzz_1e21_V_per_m2": -2.4, "asymmetry": 0.51}, "C7": {"Vzz_1e21_V_per_m2": -2.31, "asymmetry": 0.04}, "N1": {"Vzz_1e21_V_per_m2": -6.8, "asymmetry": 0.21, "isotope": "14N", "quadrupole_coupling_size_MHz": 3.36, "highest_NQR_line_MHz": 2.69}, "N2": {"Vzz_1e21_V_per_m2": -5.99, "asymmetry": 0.54, "isotope": "14N", "quadrupole_coupling_size_MHz": 2.96, "highest_NQR_line_MHz": 2.62}, "N3": {"Vzz_1e21_V_per_m2": -5.39, "asymmetry": 0.31, "isotope": "14N", "quadrupole_coupling_size_MHz": 2.66, "highest_NQR_line_MHz": 2.2}, "N4": {"Vzz_1e21_V_per_m2": -9.16, "asymmetry": 0.83, "isotope": "14N", "quadrupole_coupling_size_MHz": 4.53, "highest_NQR_line_MHz": 4.33}, "H1": {"Vzz_1e21_V_per_m2": 2.79, "asymmetry": 0.09, "isotope": "2H", "quadrupole_coupling_size_MHz": 0.193, "highest_NQR_line_MHz": 0.149}, "H2": {"Vzz_1e21_V_per_m2": 2.74, "asymmetry": 0.07, "isotope": "2H", "quadrupole_coupling_size_MHz": 0.189, "highest_NQR_line_MHz": 0.145}, "H3": {"Vzz_1e21_V_per_m2": 2.86, "asymmetry": 0.08, "isotope": "2H", "quadrupole_coupling_size_MHz": 0.197, "highest_NQR_line_MHz": 0.152}, "H4": {"Vzz_1e21_V_per_m2": 2.77, "asymmetry": 0.07, "isotope": "2H", "quadrupole_coupling_size_MHz": 0.192, "highest_NQR_line_MHz": 0.147}, "H5": {"Vzz_1e21_V_per_m2": 2.76, "asymmetry": 0.09, "isotope": "2H", "quadrupole_coupling_size_MHz": 0.191, "highest_NQR_line_MHz": 0.147}, "H6": {"Vzz_1e21_V_per_m2": 2.75, "asymmetry": 0.1, "isotope": "2H", "quadrupole_coupling_size_MHz": 0.19, "highest_NQR_line_MHz": 0.147}, "I": {"Vzz_1e21_V_per_m2": 26.2, "asymmetry": 0.4, "isotope": "127I", "quadrupole_coupling_size_MHz": 436, "highest_NQR_line_MHz": 127}}}, "structure": {"cell": {"a": 7.737, "b": 8.047, "c": 8.668, "alpha": 104.62, "beta": 98.26, "gamma": 118.34}, "sites": [["Cu", "2i", 0.1412, 0.1001, 0.4326], ["C", "2i", 0.0039, 0.6531, 0.8909], ["C", "2i", 0.1032, 0.1735, 0.9139], ["C", "2i", 0.1483, 0.3159, 0.068], ["C", "2i", 0.199, 0.7692, 1.0082], ["C", "2i", 0.2338, 0.9081, 0.1593], ["C", "2i", 0.3559, 0.5071, 0.7046], ["C", "2i", 0.4393, 0.5948, 0.3208], ["N", "2i", 0.0852, 0.9366, 0.1987], ["N", "2i", 0.3489, 0.4252, 0.1825], ["N", "2i", 0.3725, 0.358, 0.6052], ["N", "2i", 0.48, 0.3592, 0.165], ["H", "2i", 0.0284, 0.4556, 0.2295], ["H", "2i", 0.2193, 0.1458, 0.8803], ["H", "2i", 0.2199, 0.5147, 0.6769], ["H", "2i", 0.3255, 0.7551, 0.9824], ["H", "2i", 0.3846, 1.0004, 0.2529], ["H", "2i", 0.3688, 0.6789, 0.3625], ["I", "2i", 0.1774, 0.846, 0.5715]], "relaxed_in": "r²SCAN+rVV10", "starting_structure": "a measured one from the Crystallography Open Database"}, "ground_state": {"method": "r²SCAN+rVV10", "program": "dft", "energy_above_hull_meV_per_atom": 237, "magnetic_order": "none"}, "notes_on_the_results": {"notes": ["By Löwdin's projections, Cu's d orbitals hold 9.78 electrons, and dxy + dx²−y² − (dxz + dyz)/2 − dz² is +0.09, with z along the axis of Vzz. These counts move charge from anions to cations, so they compare only between sites with like neighbours, and to about 0.03 electron. A positive imbalance makes Vzz more positive, but uneven p orbitals, which aren't counted, often outweigh it.", "Where the asymmetry is near 1, Vzz's sign and axis say little.", "The remaining notes are on the crystal's structure and ground state.", "Its volume ends 7% smaller than in the measured structure from which it began. The calculation leaves out thermal and zero-point expansion."]}, "run_times": {"this_property": ["r²SCAN+rVV10 single point with electric field gradients (38 atoms, 100 k-points): 28 s on 16 vCPUs (AMD EPYC).", "r²SCAN+rVV10 single point (38 atoms, 100 k-points): 36 s on 16 vCPUs (AMD EPYC).", "Together these used 17 vCPU-minutes."]}}